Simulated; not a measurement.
{"property": "core-level binding energies and their shifts (XPS)", "surface": "hydroxylated anatase TiO₂(001), with 4.7 terminal OH per nm²", "species": "What this step leaves on the surface.", "step": "First ligand exchange, on hydroxylated anatase TiO₂(001), with 4.7 terminal OH per nm²: SiH(NMe₂)₃ binds at O–H and loses NMe₂ as HNMe₂", "equation": "O–H* + SiH(NMe₂)₃ → O–SiH(NMe₂)₂* + HNMe₂", "notation": "A star marks what is bound to the surface. NMe₂ is dimethylamido.", "molecules": ["SiH(NMe₂)₃, tris(dimethylamino)silane (3DMAS)", "HNMe₂, dimethylamine"], "structure_from": "r²SCAN+rVV10 in our DFT code relaxed it, after a search with a learned potential. In that functional the step's energy is -1.20 eV, where a negative one is downhill. That doesn't show that the step occurs, and the product may have lower forms.", "series": ["Core levels after a step on several surfaces: SiH(NMe₂)₃ binds at X–H and loses NMe₂ as HNMe₂, changing the surface", "Core levels after a step on hydroxylated anatase TiO₂(001), with 4.7 terminal OH per nm²: a precursor of Si binds at O–H and loses NMe₂ as HNMe₂, changing the rest of the precursor"], "slab": "The slab was cut from the bulk crystal, with 4 trilayers, of which the lowest 2 are held. Split water has opened every third row of its Ti–O–Ti bridges, at places that were sought with the learned potential PET-MAD and ranked in r²SCAN+rVV10. Its back has the same ending, which is held too. Here its cell has 78 O, 36 Ti, 24 H, Si, 4 C and 2 N in all, on 1.28 nm², which makes 0.78 of the added species per nm². The spacing of the opened rows is this cell's, and the slab leaves out the real clean face's reconstruction. One OH in six gives no hydrogen bond.", "definition": "A binding energy is the energy that takes one electron out of that atom's core shell, with the other electrons relaxed and the nuclei held, as in the main line of an X-ray photoelectron spectrum (XPS). It counts from the clean face's vacuum level, with the substrate's own lines held where they are on the clean face, as spectra are aligned in practice. A measured spectrum counts from the sample's Fermi level, and so lies several eV lower, so it's the distances between the lines here, the substrate's included, that compare with one. A shift is this line less the other, so that a positive one is a higher binding energy. Its initial-state part is the change in the depth of the shell's Kohn–Sham level without a hole, and its final-state part is the rest, which is negative where the hole is better screened. Satellites, multiplets and vibrations are left out.", "method": "Plane-wave PAW DFT in VASP 6.6.1, in r²SCAN, HSE06 and PBEsol, all on that one structure, with a cutoff of 450 eV, real-space projectors, Gaussian smearing of 0.05 eV, a shifted 2×2 mesh, and the Coulomb kernel cut off across the vacuum. The PAW files are O, Ti_sv, H, Si_GW, C and N_GW. Each energy is the difference of two self-consistent total energies, with and without the hole (ΔSCF). The hole is spherical and has no spin, and the rest of the core is frozen. The runs have no spin. The electron leaves the slab. Our own classical correction turns the thin slab, with a hole in every cell, into a thick solid with one hole. It treats the hole as a charge in a layered dielectric (after Komsa and Pasquarello, Phys. Rev. Lett. 110, 095505, 2013), whose permittivity is the slab's own answer to a field in r²SCAN. With a hole the bands' fillings are held, with few or no empty bands, so VASP's warnings of too few bands and of their order are expected. The energy is minimised until a step gains under 3 meV, or for at most 16 steps (twice, if those still gain over 30), in PBEsol from the ground state's orbitals, and then in each other functional from the last one's. That aims at the state which grows out of the ground state, though where the hole pulls an empty level down, electrons can drift into it. HSE06 took one point of that mesh, plus r²SCAN's change from there to the whole mesh. Charges are Bader's, from critic2, and count the hole's own. They're only a rough guide to a shift, since a hole makes its atom's basin swell, and the border between two atoms of one element moves easily. So a species' gain of Bader electrons overstates what the hole draws from the slab, most of all where its atom is bonded to the surface. A bond here is a distance within about 0.4 Å of the sum of two covalent radii. For H that is 0.3 Å, so a line's fragment may be named without an H that bridges to the surface.", "scale": "The calculation gives only differences, so each functional is made to match one measured line of each element, which no shift depends on: Si 2p3/2 at 107.1 eV in SiH4 gas (our estimate from the 107.3 eV that Ozaki et al., 2016 give for Si 2p, which we take for the doublet's centre); N 1s at 405.52 eV in NH3 gas (as given by Jana and Herbert, 2023); C 1s at 290.84 eV in CH4 gas (as given by Wang and Chong, 2025); O 1s at 539.9 eV in H2O gas (as given by Ozaki et al., 2016); Ti 2p3/2 at 453.8 eV from the Fermi level in titanium (as given by the X-Ray Data Booklet), with HSE06 made to match r²SCAN on TiCl4 gas instead. ", "known_errors": "Our lab check was on OH, water and small molecules on oxides, half of them on TiO₂. r²SCAN missed 14 measured shifts between two lines of one element in one sample by 0.30 eV on average, or 11% of their mean size (HSE06 by 0.31 eV and PBEsol by 0.29 eV), and by 1.1 at most, and had the right sign in 14 of the 14 of 0.2 eV or more. It missed 4 distances between lines of unlike elements by 0.34 eV on average, or 0.16% (HSE06 by 0.26 eV and PBEsol by 0.53 eV), and by 0.5 at most. That met our own marks. It had no case like this one, with such a species on this sort of substrate, so these values' errors may be larger. The scale of Ti is set in a metallic crystal, and carries over to other materials less well. On such scales r²SCAN's binding energies of gases were off from measurements by -0.1 to +0.1 eV for Sn, -1.2 to -0.3 eV for Ti, -1.1 to -0.3 eV for Cr, +0.3 to +0.4 eV for Fe and +0.2 to +0.9 eV for Co (at most 0.3%), and no other element was tested. A distance between such a line and another element's has that error too, and shifts between like compounds should be surer. On the molecules by which we chose the PAW files, r²SCAN's shifts differed on average from those of all-electron PySCF, whose whole core relaxes, by 0.18 eV for Si (7%; 6 molecules; 0.11 eV in the final-state part alone), 0.04 eV for N (1%; 8 molecules; 0.02 eV in the final-state part alone), 0.05 eV for C (1%; 10 molecules; 0.03 eV in the final-state part alone), 0.03 eV for O (2%; 8 molecules; 0.05 eV in the final-state part alone) and 0.09 eV for Ti (3%; 3 molecules; 0.10 eV in the final-state part alone). In tests on a few insulators and semiconductors, a line moved by 0.03 eV on average and 0.16 at most with the holes twice as far apart, at the same coverage (21 holes, in PBEsol); by 0.03 eV on average and 0.10 at most with a thicker slab (9 holes, in PBEsol); by 0.01 eV on average and 0.08 at most with a finer k-mesh (15 holes, in PBEsol); by 0.03 eV on average and 0.13 at most with a cutoff of 600 eV and exact projectors (9 holes, in r²SCAN). Between our thin slabs of one compound, the distance of the substrate's own lines from each other varies by up to about 0.4 eV (0.7 in SrTiO₃). No shift of a surface species from a free molecule was checked against measurements, and such a one also has the error of the face's vacuum level. The lines are for this coverage, and include the field of the species in the other cells. In three PBEsol tests outside metals, a quarter of the coverage moved a line by 0.14 to 0.37 eV, or 14 to 27% of the species' change to the vacuum level. A line also depends on its structure: bonds 0.02 Å shorter moved one molecule's Hf 4f by 0.22 eV.", "substrate": {"about": "Its own lines are of a hole on one atom near the clean slab's middle, which is only 5 Å under its outermost atoms, moved by their initial-state shifts to the mean of that element's atoms there.", "binding_energy_eV": {"Ti 2p3/2": {"r²SCAN": 463.5, "HSE06": 463.84, "PBEsol": 463.03}, "O 1s": {"r²SCAN": 535.65, "HSE06": 535.76, "PBEsol": 535.69}}, "standard_deviation_of_those_atoms'_levels_in_r²SCAN_eV": {"Ti": 0.06, "O": 0.12}, "electronic_permittivity_in_the_slab's_middle_in_r²SCAN": 5.6, "change_of_the_vacuum_level_from_the_clean_face's_in_r²SCAN_eV": -0.82}, "lines": [{"line": "Si 2p3/2", "atom": "Si1", "which_is": "Si in C4H13N2Si, bonded to H and 2 N, and to O of the surface", "atoms_like_it_with_itself": 1, "bond_lengths_ang": {"H": [1.48], "N": [1.7, 1.76], "surface O": [1.64]}, "height_over_the_clean_face's_outermost_heavy_atom_ang": 1.7, "binding_energy_eV": {"r²SCAN": 106.83, "HSE06": 106.89, "PBEsol": 106.71}, "shifts": [{"from": "free SiH(NMe2)3's Si bonded to H and 3 N", "eV": {"r²SCAN": 0.67, "HSE06": 0.69, "PBEsol": 0.63}, "initial-state_part_in_r²SCAN_eV": 1.67, "final-state_part_in_r²SCAN_eV": -1.0}], "in_r²SCAN": {"bader_charge_without_and_with_the_hole_e": [3.01, 2.81], "species'_gain_of_bader_electrons_with_the_hole": 0.26, "correction_for_the_hole's_images_already_included_eV": 2.93}}, {"line": "N 1s", "atom": "N2", "which_is": "N in C4H13N2Si, bonded to 2 C and Si", "atoms_like_it_with_itself": 1, "bond_lengths_ang": {"C": [1.45, 1.45], "Si": [1.7]}, "height_over_the_clean_face's_outermost_heavy_atom_ang": 2.7, "binding_energy_eV": {"r²SCAN": 403.9, "HSE06": 403.94, "PBEsol": 404.03}, "shifts": [{"from": "free SiH(NMe2)3's N bonded to 2 C and Si", "eV": {"r²SCAN": 0.15, "HSE06": 0.15, "PBEsol": 0.12}, "initial-state_part_in_r²SCAN_eV": 1.07, "final-state_part_in_r²SCAN_eV": -0.92}], "in_r²SCAN": {"bader_charge_without_and_with_the_hole_e": [-1.59, -1.34], "species'_gain_of_bader_electrons_with_the_hole": 0.11, "correction_for_the_hole's_images_already_included_eV": 3.07}}, {"line": "N 1s", "atom": "N3", "which_is": "N in C4H13N2Si, bonded to 2 C and Si", "atoms_like_it_with_itself": 1, "bond_lengths_ang": {"C": [1.47, 1.47], "Si": [1.76]}, "hydrogen_bonds": ["accepted from O, 1.62 Å from the H"], "height_over_the_clean_face's_outermost_heavy_atom_ang": 2.0, "binding_energy_eV": {"r²SCAN": 404.35, "HSE06": 404.41, "PBEsol": 404.5}, "shifts": [{"from": "free SiH(NMe2)3's N bonded to 2 C and Si", "eV": {"r²SCAN": 0.61, "HSE06": 0.62, "PBEsol": 0.59}, "initial-state_part_in_r²SCAN_eV": 1.77, "final-state_part_in_r²SCAN_eV": -1.16}], "in_r²SCAN": {"bader_charge_without_and_with_the_hole_e": [-1.52, -1.32], "species'_gain_of_bader_electrons_with_the_hole": 0.15, "correction_for_the_hole's_images_already_included_eV": 2.98}}, {"line": "C 1s", "atom": "C4", "which_is": "C in C4H13N2Si, bonded to 3 H and N", "atoms_like_it_with_itself": 1, "bond_lengths_ang": {"H": [1.09, 1.1, 1.1], "N": [1.45]}, "height_over_the_clean_face's_outermost_heavy_atom_ang": 2.2, "binding_energy_eV": {"r²SCAN": 290.75, "HSE06": 290.78, "PBEsol": 290.72}, "shifts": [{"from": "free SiH(NMe2)3's C bonded to 3 H and N", "eV": {"r²SCAN": -0.38, "HSE06": -0.36, "PBEsol": -0.4}, "initial-state_part_in_r²SCAN_eV": 0.59, "final-state_part_in_r²SCAN_eV": -0.97}], "in_r²SCAN": {"bader_charge_without_and_with_the_hole_e": [0.32, -0.76], "species'_gain_of_bader_electrons_with_the_hole": 0.08, "correction_for_the_hole's_images_already_included_eV": 3.02}}, {"line": "C 1s", "atom": "C5", "which_is": "C in C4H13N2Si, bonded to 3 H and N", "atoms_like_it_with_itself": 3, "bond_lengths_ang": {"H": [1.09, 1.1, 1.1], "N": [1.45]}, "height_over_the_clean_face's_outermost_heavy_atom_ang": 4.1, "binding_energy_eV": {"r²SCAN": 291.43, "HSE06": 291.46, "PBEsol": 291.4}, "shifts": [{"from": "free SiH(NMe2)3's C bonded to 3 H and N", "eV": {"r²SCAN": 0.3, "HSE06": 0.32, "PBEsol": 0.28}, "initial-state_part_in_r²SCAN_eV": 1.09, "final-state_part_in_r²SCAN_eV": -0.79}], "in_r²SCAN": {"bader_charge_without_and_with_the_hole_e": [0.35, -0.74], "species'_gain_of_bader_electrons_with_the_hole": 0.1, "range_of_the_like_atoms'_initial-state_shifts_from_this_one_eV": [-0.1, 0.16], "correction_for_the_hole's_images_already_included_eV": 3.25}}, {"line": "O 1s", "atom": "O6", "which_is": "surface O bonded to Ti, and to Si of the species", "atoms_like_it_with_itself": 1, "bond_lengths_ang": {"Ti": [1.86], "species Si": [1.64]}, "hydrogen_bonds": ["accepted from O, 1.66 Å from the H"], "height_over_the_clean_face's_outermost_heavy_atom_ang": 0.1, "binding_energy_eV": {"r²SCAN": 536.63, "HSE06": 536.64, "PBEsol": 536.68}, "shifts": [{"from": "the substrate's own line", "eV": {"r²SCAN": 0.98, "HSE06": 0.89, "PBEsol": 0.99}, "initial-state_part_in_r²SCAN_eV": 0.04, "final-state_part_in_r²SCAN_eV": 0.94}], "in_r²SCAN": {"bader_charge_without_and_with_the_hole_e": [-1.41, -0.84], "correction_for_the_hole's_images_already_included_eV": 2.69}}], "agreement_of_the_functionals": {"shifts_whose_sign_they_agree_on": 6, "shifts_whose_sign_they_disagree_on": 0, "their_mean_span": "0.05 eV, or 9% of the shifts' mean size"}, "clean_face's_top_atoms'_binding_energies_in_r²SCAN_eV": ["O bonded to H and Ti, 0.1 Å deep: 536.17", "O bonded to H and Ti, 0.1 Å deep: 536.97", "O bonded to 2 Ti, 0.9 Å deep: 535.73", "O bonded to 3 Ti, 1.9 Å deep: 535.79", "O bonded to 3 Ti, 3.5 Å deep: 535.63"], "structure": {"about": "In Å, with z along the outward normal. The atoms with lines are numbered, and the rest of the species and the slab's nearest atoms follow.", "cell_ang": [[11.325, 0.0, 0.0], [0.0, 11.325, 0.0], [0.0, 0.0, 26.0]], "atoms": ["Si1 0.00 0.00 0.00", "N2 -1.07 -0.84 1.01", "N3 1.66 -0.41 0.39", "C4 -2.28 -1.52 0.59", "C5 -0.90 -0.79 2.45", "O6 -0.36 -0.44 -1.54", "H -0.02 1.48 0.10", "H -2.38 -1.51 -0.49", "H -3.17 -1.04 1.02", "H -2.27 -2.57 0.92", "H 0.01 -0.24 2.71", "H -0.82 -1.80 2.88", "H -1.74 -0.28 2.93", "C 1.91 -1.80 0.81", "C 2.46 0.54 1.16", "H 1.33 -2.49 0.19", "H 1.64 -1.95 1.86", "H 2.97 -2.04 0.68", "H 3.53 0.36 0.99", "H 2.24 1.56 0.86", "H 2.28 0.44 2.24", "H 2.58 -0.42 -0.96", "H -0.46 -2.09 -1.71", "Ti -0.51 0.47 -3.15", "H 7.00 -2.15 -1.70", "H 3.33 -2.10 -1.78", "O 3.30 -0.54 -1.69", "O -0.50 -3.06 -1.83", "O 6.75 -0.60 -1.69", "O 3.29 -3.09 -1.83", "O 1.37 0.24 -3.61", "O 7.08 -3.14 -1.79", "O -0.54 2.15 -2.62", "O -2.41 0.12 -3.53", "H 5.83 -0.57 -1.38", "O 3.22 2.17 -2.54"]}, "run_times": ["the ground state of a slab in VASP, in PBEsol and then r²SCAN, with its answer to a field (145 atoms): 1,649 s on 16 vCPUs (Intel Xeon).", "the ground state of a slab in VASP, in PBEsol and then r²SCAN and then HSE06 (145 atoms): 4,199 s on 16 vCPUs (Intel Xeon).", "a core hole of a slab in VASP, in PBEsol and then r²SCAN, 6 runs (145 atoms): 640 to 1,363 s each on 16 vCPUs (AMD EPYC, Intel Xeon).", "a core hole of a slab in VASP, in PBEsol and then r²SCAN and then HSE06, 6 runs (145 atoms): 2,587 to 5,186 s each on 16 vCPUs (AMD EPYC, Intel Xeon)."]}